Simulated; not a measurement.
{"formula": "Au2InSn", "space_group": "Pmmn", "property": "relaxed structure and formation energy", "method": {"name": "r²SCAN", "program": "our DFT code", "known_error": "On alloys and other crystals with few anions or none in our tests, it missed measured formation enthalpies by 0.05 eV per atom and volumes by 1.5% on average. Its competing phases and elements may have used any of our builds. Put on one zero, their energies agreed within 0.13 meV per atom in nine of ten, but about one magnetic run in fifty ended in another state."}, "notes": ["A learned potential took the relaxation's first steps, and DFT finished it. No distortion of lower symmetry was looked for, except any that an order of spins or orbitals brings, so the crystal may be unstable against one.", "The values with spin–orbit coupling rest on a further run, with no atom moved. All the others leave it out. In our tests on six compounds, our DFT code and VASP differed by 0.01 eV per atom on average in the coupling's effect on the formation energy.", "The hull is built from a list of measured and predicted phases of these elements, in the same method. Most of those were relaxed by a learned potential and then loosely by DFT, which in a few left the potential's cell as it was.", "In our tests the cohesive energies of 22 transition metals missed by 0.4 eV per atom on average, and a compound carries its elements' errors in proportion.", "The states at the Fermi level are averaged over about 0.1 eV.", "The formation energy is relative to fcc Au, tetragonal In and grey Sn.", "r²SCAN puts grey tin, the reference for Sn, about 0.1 eV per atom too far below white tin, the metal (against the real difference in Mehl et al., arXiv:2010.07168). So a metal's formation energy can be about 0.1 eV too high for each Sn atom, as our fit to measured intermetallics also finds, with a wide scatter. That changes its energy above the hull only where elemental Sn is a competing phase."], "structure": {"origin_choice": 2, "cell": {"a": 4.337, "b": 5.628, "c": 7.375}, "sites": [["Au", "4e", 0.25, 0.5017, 0.2493], ["In", "2a", 0.25, 0.25, 0.584], ["Sn", "2b", 0.25, 0.75, 0.9104]], "relaxed_in": "r²SCAN", "before_relaxation": {"source": "a calculated one from the Alexandria database", "space_group": "P2_1/m", "cell": {"a": 4.447, "b": 5.687, "c": 7.396, "beta": 90.61}, "sites": [["Au", "4f", 0.2493, 0.0011, 0.2511], ["In", "2e", 0.7469, 0.25, 0.089], ["Sn", "2e", 0.2483, 0.25, 0.593]]}}, "values": {"formation_energy_eV_per_atom": -0.214, "energy_above_hull_meV_per_atom": 0, "cohesive_energy_eV_per_atom": 3.34, "band_gap_eV": 0.0, "states_at_fermi_level_per_eV_per_atom": 0.29, "unenhanced_sommerfeld_coefficient_mJ_per_K2_per_mol_of_atoms": 0.69, "density_g_per_cm3": 11.58, "volume_Å3_per_atom": 22.5, "magnetic_order": "none", "formation_energy_with_spin_orbit_eV_per_atom": -0.226, "band_gap_with_spin_orbit_eV": 0.0, "states_at_fermi_level_with_spin_orbit_per_eV_per_atom": 0.29, "dimensions_of_bonding": 3, "is_polar": false, "nearest_neighbours_Å": {"Au–Au": 2.8, "Au–In": 2.85, "Au–Sn": 2.85}, "neighbours": {"Au": "2 Au at 2.80 and 2.83 Å, 3 Sn (2 at 2.85 and 1 at 2.86 Å) and 3 In (1 at 2.85 and 2 at 2.86 Å)", "In": "6 Au (2 at 2.85 and 4 at 2.86 Å)", "Sn": "6 Au (4 at 2.85 and 2 at 2.86 Å)"}, "shortest_distances_of_other_pairs_Å": {"In–Sn": 3.7, "In–In": 3.76, "Sn–Sn": 3.79}, "lowest_mixture_of_other_formulas": [{"formula": "AuIn", "space_group": "Cmcm", "share_of_atoms": 0.5, "formation_energy_eV_per_atom": -0.28, "structure_is_from": "our own calculations"}, {"formula": "AuSn", "space_group": "P6_3/mmc", "share_of_atoms": 0.5, "formation_energy_eV_per_atom": -0.13, "structure_is_from": "the Materials Project"}], "energy_above_that_mixture_meV_per_atom": -9}, "notes_on_the_results": {"notes": ["The crystal's relaxation began in space group P2_1/m with 8 atoms in the primitive cell, and ended within 0.03 Å of the higher symmetry of space group Pmmn.", "Another structure of this formula, one from Alexandria in space group P2_1/m, is level with the crystal, and has nearly the same volume.", "No lower state came from starting with parallel spins."]}, "run_times": {"relaxation_and_ground_state": ["The learned potential PET-MAD, first guess at the structure, which DFT may not use (8 atoms): 16 s on 4 vCPUs (Intel Xeon).", "Our DFT code, r²SCAN single point, 4 runs (8 atoms): from 11 s (48 k-points, spin-polarised) to 20 s (180 k-points, spin-polarised, light settings) on 4 vCPUs (AMD EPYC), summing to 62 s.", "Our DFT code, r²SCAN relaxation, 2 runs (8 atoms): 15 s (224 k-points, 6 steps) and 21 s (480 k-points, 5 steps) on 16 vCPUs (AMD EPYC).", "Our DFT code, r²SCAN single point with band energies (8 atoms, 240 k-points, bands at 352 k-points): 14 s on 16 vCPUs (AMD EPYC).", "Our DFT code, r²SCAN single point with density of states (8 atoms, 96 k-points, 768-point k-mesh for the density of states): 13 s on 16 vCPUs (AMD EPYC).", "Our DFT code, r²SCAN+SOC single point with density of states (8 atoms, 96 k-points, 768-point k-mesh for the density of states): 38 s on 16 vCPUs (AMD EPYC).", "Together these used 32 vCPU-minutes."]}}